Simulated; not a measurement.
{"formula": "NdCo2Ge2", "space_group": "I4/mmm", "property": "electric field gradients and quadrupole couplings", "method": {"name": "r²SCAN", "program": "our DFT code", "known_error": "In our tests on 74 crystals, none a known magnet or with a U, 83 quadrupole couplings lay typically 10% from the measured ones, but small ones can be far off, and in four salts with nearly degenerate d orbitals Fe's Mössbauer splittings were mostly 1.6 to 3 times too large."}, "notes": ["The gradients are for atoms at rest. Vzz is the tensor's principal value of largest size. A coupling is the size of eQVzz/h, for the isotope's tabulated quadrupole moment Q (Stone, IAEA, INDC(NDS)-0833, 2021).", "The gradients are those of the magnetic state, whose order, uneven filling of the orbitals or slight distortion can give a site a gradient or an asymmetry that the structure's symmetry forbids. Where it makes a site's atoms differ, the largest is given. An NQR line leaves out the hyperfine field of that order, which would split it.", "In our tests on five metals of lanthanides with 4f in the core, each relaxed in both codes, our DFT code's and VASP's gradients at atoms other than the lanthanide and Pt differed by up to a quarter, and small ones and their asymmetries by more.", "Any hyperfine field from the 4f moments of Nd is left out.", "The remaining notes are on the crystal's structure and ground state.", "Nd is calculated as trivalent, with its 4f electrons held in the core, so their moment and levels are left out. Its PAW file is pslibrary's, regenerated with an added f projector that was set by agreement with VASP.", "r²SCAN can give a metal moments that are too large, or that the real one lacks, and can choose the wrong order."], "caution": "Some of these results are doubtful; see the notes after them.", "values": {"sites": {"Nd": {"Vzz_1e21_V_per_m2": null}, "Co": {"Vzz_1e21_V_per_m2": -2.63, "asymmetry": 0.98, "isotope": "59Co", "quadrupole_coupling_size_MHz": 26.7, "highest_NQR_line_MHz": 5.13}, "Ge": {"Vzz_1e21_V_per_m2": 9.26, "asymmetry": 0.07, "isotope": "73Ge", "quadrupole_coupling_size_MHz": 43.9, "highest_NQR_line_MHz": 7.31}}}, "structure": {"cell": {"a": 4.087, "c": 9.97}, "sites": [["Nd", "2a", 0, 0, 0], ["Co", "4d", 0, 0.5, 0.25], ["Ge", "4e", 0, 0, 0.3656]], "relaxed_in": "r²SCAN", "starting_structure": "a calculated one from the Materials Project"}, "ground_state": {"method": "r²SCAN", "program": "our DFT code", "energy_above_hull_meV_per_atom": 0, "magnetic_order_without_4f_moments": "antiferromagnetic"}, "notes_on_the_results": {"notes": ["In 10²¹ V/m², Vzz comes out as −4.98 (asymmetry 0.35) at Nd. That isn't given as a value, since the 4f electrons are frozen as a round shell, which leaves out their own gradient.", "By Löwdin's projections, Co's d orbitals hold 7.92 electrons, and dxy + dx²−y² − (dxz + dyz)/2 − dz² is −0.14, with z along the axis of Vzz. These counts move charge from anions to cations, so they compare only between sites with like neighbours, and to about 0.03 electron. A positive imbalance makes Vzz more positive, but uneven p orbitals, which aren't counted, often outweigh it.", "At Ge, a coarser mesh of k-points may change the gradient by up to a quarter, or by 0.04 × 10²¹ V/m² where it is small.", "Where the asymmetry is near 1, Vzz's sign and axis say little.", "The remaining notes are on the crystal's structure and ground state.", "In its magnetic order, a distortion strains the crystal by up to 1.1%, which is averaged out in the structure that is given."]}, "run_times": {"this_property": ["Our DFT code, r²SCAN single point with electric field gradients, 2 runs (10 atoms, spin-polarised): 96 s (1,152 k-points) and 1.8 min (2,400 k-points) on 16 vCPUs (AMD EPYC).", "Our DFT code, r²SCAN single point (10 atoms, 800 k-points, spin-polarised): 62 s on 16 vCPUs (AMD EPYC).", "Together these used 71 vCPU-minutes."]}}